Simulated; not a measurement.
{"formula": "Ba3MgTaNbO9", "space_group": "P3m1", "property": "lattice thermal conductivity", "of": {"temperature_K": 300}, "method": {"name": "the phonons' Boltzmann equation with three-phonon, four-phonon and isotope scattering, and wave-like tunnelling between branches, on forces from r²SCAN", "program": "The DFT code, phono3py 4.13 and FourPhonon 1.3, with our own scripts for the force constants", "known_error": "In our test of r²SCAN near 300 K on 44 crystals that are bonded in three dimensions, it lay typically 13% above single crystals' measured values and 50% above polycrystals', and one in ten was off by a factor of 2."}, "notes": ["Ta and Nb are ordered here on sites with like surroundings, over which a real sample may mix them at random. The conductivity is the ordered model's. Scattering by disorder is left out, so the disordered alloy's may be several times lower, above all where it mixes unlike masses.", "The conductivity is a mean over directions, for the perfect lattice as it is at 0 K, whether or not that survives to this temperature.", "The force constants were fitted to the forces in 92 randomly displaced supercells, with Born charges found by perturbation theory with r²SCAN.", "The strongest bonds set the cubic forces' share, which says little of a loosely held atom.", "The carriers' medians are weighted by the heat that each mode carries, and that of the free path needn't be the product of the other two. These medians follow whichever modes still carry the heat, so more scattering can raise them.", "Branches are counted from the lowest at each wavevector.", "The phonons' mesh has 567 wavevectors, and a listed mode's share of the heat is that of all its equivalent wavevectors together. The modes nearest Γ also stand for the longer waves that the mesh misses, so their shares, and those of the lowest frequencies, depend on the mesh.", "Tunnelling between branches is in the conductivity, and is left out of the shares of the heat and of the medians.", "An element's sites are numbered in the order in which the structure lists them.", "Wavevectors q are in the reciprocal axes of the conventional cell.", "The values leave out spin–orbit coupling.", "The remaining notes are on the crystal's structure and ground state.", "In a wide-gap oxide of Ti, V, Nb, Ta, Mo or W, the gap in r²SCAN is typically 0 to 15% below the measured edge of absorption, by our tests."], "values": {"conductivity_W_per_m_K": 5.1, "conductivity_by_axis_W_per_m_K": {"a": 5.3, "b": 5.3, "c": 4.7}, "isotopically_pure_conductivity_W_per_m_K": 5.1, "conductivity_in_100_nm_grains_W_per_m_K": 3.6, "conductivity_by_axis_within_one_100_nm_grain_W_per_m_K": {"a": 3.8, "b": 3.8, "c": 3.2}, "frequency_below_which_heat_is_carried_in_100_nm_grains_cm-1": {"50%": 82, "90%": 327}, "percent_of_heat_by_the_lowest_three_branches_in_100_nm_grains": 54, "lattice_thermal_diffusivity_mm2_per_s": 2.1, "isochoric_heat_capacity_MJ_per_m3_K": 2.44, "heat_carriers": {"median_free_path_nm": 35, "median_speed_km_per_s": 2.9, "median_lifetime_ps": 10, "percent_of_heat_capacity_that_carries_half_the_heat": 0.73}, "frequency_below_which_heat_is_carried_cm-1": {"50%": 63, "90%": 268}, "percent_of_heat_by_frequency_cm-1": {"0 to 50": 37, "50 to 100": 32, "100 to 150": 8, "150 to 200": 7, "200 to 250": 4, "250 to 300": 3, "300 to 350": 3, "350 to 400": 3, "over 400": 2}, "percent_of_heat_by_branch": {"1": 18, "2": 24, "3": 26, "4": 1, "5": 1, "6": 1, "7 to 45": 29}, "modes_that_carry_the_most_heat": [{"branch": 3, "at": "q = (1/9, 0, 0)", "equivalent_wavevectors": 6, "frequency_cm-1": 45, "speed_km_per_s": 5.9, "lifetime_ps": 28, "percent_of_heat": 8.4}, {"branch": 2, "at": "q = (1/9, 0, 0)", "equivalent_wavevectors": 6, "frequency_cm-1": 26, "speed_km_per_s": 3.4, "lifetime_ps": 44, "percent_of_heat": 4.4}, {"branch": 3, "at": "q = (0, 0, 1/7)", "equivalent_wavevectors": 2, "frequency_cm-1": 42, "speed_km_per_s": 6.1, "lifetime_ps": 37, "percent_of_heat": 3.8}, {"branch": 3, "at": "q = (1/9, 0, 1/7)", "equivalent_wavevectors": 6, "frequency_cm-1": 60, "speed_km_per_s": 5.5, "lifetime_ps": 17, "percent_of_heat": 3.6}, {"branch": 2, "at": "q = (0, 1/9, 1/7)", "equivalent_wavevectors": 6, "frequency_cm-1": 37, "speed_km_per_s": 3.4, "lifetime_ps": 36, "percent_of_heat": 3.0}, {"branch": 2, "at": "q = (1/9, 0, 1/7)", "equivalent_wavevectors": 6, "frequency_cm-1": 36, "speed_km_per_s": 3.5, "lifetime_ps": 33, "percent_of_heat": 2.9}, {"branch": 1, "at": "q = (0, 1/9, 1/7)", "equivalent_wavevectors": 6, "frequency_cm-1": 36, "speed_km_per_s": 3.4, "lifetime_ps": 36, "percent_of_heat": 2.9}, {"branch": 3, "at": "q = (0, 1/9, 1/7)", "equivalent_wavevectors": 6, "frequency_cm-1": 57, "speed_km_per_s": 5.3, "lifetime_ps": 13, "percent_of_heat": 2.7}], "heat_capacity_weighted_anharmonic_linewidth_percent_of_frequency": 1.9, "cubic_forces_at_classical_thermal_displacements_percent_of_harmonic": 15, "four_phonon_percent_of_heat_carrying_phonons_scattering": 5, "tunnelling_percent_of_conductivity": 9}, "structure": {"cell": {"a": 5.783, "c": 7.101}, "sites": [["Ba", "1a", 0, 0, 0], ["Ba", "1b", "1/3", "2/3", 0.3362], ["Ba", "1c", "2/3", "1/3", 0.667], ["Mg", "1a", 0, 0, 0.5028], ["Ta", "1b", "1/3", "2/3", 0.8237], ["Nb", "1c", "2/3", "1/3", 0.1797], ["O", "3d", 0.1718, 0.8282, 0.6748], ["O", "3d", 0.4993, 0.5007, 0.9996], ["O", "3d", 0.8282, 0.1718, 0.3249]], "relaxed_in": "r²SCAN", "starting_structure": "a calculated one from the Materials Project"}, "ground_state": {"method": "r²SCAN", "program": "dft", "energy_above_hull_meV_per_atom": 0, "magnetic_order": "none"}, "notes_on_the_results": {"notes": ["The conductivity would be 5% higher without four-phonon scattering, and unchanged in the relaxation-time approximation.", "Our own correction for the longest sound waves, which phono3py's mesh samples poorly, gives 14% of the conductivity.", "The grains' walls are taken to scatter every phonon. The conductivity in grains includes 0.47 W/(m K) of tunnelling, which was calculated again with the walls' scattering added to the modes' widths. The values by axis within one grain include tunnelling.", "Tunnelling isn't calculated again for the mean values without four-phonon scattering and with one isotope of each element, but is held at 0.47 W/(m K).", "By the fitted force constants, the lowest optical mode at Γ is 101 cm⁻¹, moving the atoms mostly along c, with 91% of its kinetic energy on Ba (64% on Ba1 and 27% on Ba2); and the lowest mode of the waves that double the cell, at A, is 59 cm⁻¹, moving the atoms mostly perpendicular to c, with 56% of its kinetic energy on Ba (31% on Ba1 and 15% on Ba3), 24% on Ta and 10% on Nb. A mode can be low because its atoms are heavy, so these shares needn't show which atom is held most loosely.", "A separate calculation of its harmonic spectrum, by frozen waves, found no imaginary mode at its own wavevectors."]}, "run_times": {"this_property": ["Drawing of randomly displaced supercells: 1 s on 4 vCPUs (AMD EPYC).", "r²SCAN single point, 78 runs: from 9 s (60 atoms, 6 k-points) to 25 s (75 atoms, 6 k-points) on 16 vCPUs, summing to 17 min.", "r²SCAN single point, 18 runs: from 16 s (45 atoms, 6 k-points) to 31 s (75 atoms, 3 k-points) on 4 vCPUs (AMD EPYC), summing to 7.1 min.", "r²SCAN DFPT permittivity and Born charges with their ground state (15 atoms, 4×4×4 k-mesh, further k-points of its own for the field's response): 16 s on 16 vCPUs (AMD EPYC).", "phono3py and FourPhonon, phonon Boltzmann transport with three-phonon scattering and randomly sampled four-phonon processes, after a fit of force constants to given forces (15 atoms, 567 three-phonon q-points): 4.6 min on 16 vCPUs (Intel Xeon).", "Together these used 6.4 vCPU-hours."]}}